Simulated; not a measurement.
{"formula": "RbZn2(BO3)Cl2", "space_group": "R32", "property": "point defect", "of": {"defect": "O on Cl's site"}, "method": {"name": "r²SCAN supercell at one k-point, searched from several starting structures in PBEsol, corrected for its size, and set against HSE06's band edges", "program": "VASP 6.6.1, with our DFT code for the band edges and the permittivity, and pydefect 0.10.1 for the correction"}, "notes": ["Charges from +1 to −1 were calculated, in a supercell of 54 atoms whose images lie 9.9 Å apart. There, at one mean-value k-point, away from Γ, VASP relaxed ten defect structures with PBEsol, and then, with r²SCAN, the best at each charge that the defect held. A relaxation stops, often at its first step in the second functional, once it is predicted to gain under 4 meV more in the first or 8 meV in the second, and that gain is counted. One that runs out of steps may have up to 50 meV left. The size correction (after Kumagai and Oba) uses a static permittivity of 4.5 to 5.2 by axis.", "Only the nearest neighbours are listed, so longer bonds may be left out.", "The remaining notes are on the crystal's structure and ground state.", "The gap in r²SCAN is typically 20 to 30% too narrow, by our tests."], "caution": "Some of these results are doubtful; see the notes after them.", "structure": {"cell": {"a": 4.972, "c": 27.379}, "sites": [["Rb", "3a", 0, 0, 0], ["Zn", "6c", 0, 0, 0.1926], ["B", "3b", 0, 0, 0.5], ["O", "9e", 0.7236, 0, 0.5], ["Cl", "6c", 0, 0, 0.275]], "relaxed_in": "r²SCAN", "starting_structure": "a calculated one from the Open Quantum Materials Database"}, "values": {"stable_charges": null, "transition_levels": null, "formation_energy_with_fermi_level_at_valence_band_top_eV": null, "formation_energy_with_fermi_level_in_mid_gap_eV": null}, "ground_state": {"method": "r²SCAN", "program": "our DFT code", "energy_above_hull_meV_per_atom": 0, "magnetic_order": "none"}, "notes_on_the_results": {"notes": ["The band edges are HSE06's, by our DFT code, 5.6 eV apart. Aligned by the mean electrostatic potential, HSE06's valence-band top lies 0.90 eV below r²SCAN's, and its conduction-band bottom 0.34 eV above r²SCAN's, whose gap is 4.37 eV with the supercell's settings. Unless it is said below, a deep level stays put while those edges move, so its depth changes by that edge's shift.", "The defect's levels aren't settled, since at a charge of +1 a run didn't finish or didn't settle.", "The study goes on without counting those runs of the defect, so none of the numbers below is settled. That leaves no calculated state at a charge of +1, though one there may be stable. It may lie far lower, so any formation energy below may be far too high, and any charge beyond those that were calculated is a guess. As the Fermi level rises through the gap, the defect's charge goes from 0 to −1. (0/−1) lies 3.06 eV above the valence-band top and 2.55 eV below the conduction-band bottom. A missing state could only deepen the acceptor level.", "At a charge of −1, it has 1 Zn at 1.82 Å, where Cl had 1 Zn at 2.26 Å. At a charge of 0, with one unpaired electron and 95% of the atoms' spin on one O, it has 1 Zn at 1.93 Å, where Cl had 1 Zn at 2.26 Å.", "Formation energy, not settled: 2.13 eV with the Fermi level in mid-gap (2.13 eV at the valence-band top and −0.42 eV at the conduction-band bottom), under the conditions of growth that favour the defect most, with chemical potentials, counted from the elements at 0 K, of −1.10 eV for O and −1.29 eV for Cl, in equilibrium with O₂ gas at 1000 K and 1 bar, solid ZnO from the Materials Project, solid Zn₄B₆O₁₃ from the Materials Project and solid RbCl from the Materials Project. Under the conditions that favour it least, it costs 1.44 eV more. Where the energy is below zero, the defect would form until it had moved the Fermi level.", "At a charge of −1 the defect can capture a hole from the valence-band top, which frees 3.06 eV. Its luminescence isn't settled, since its levels aren't, so these numbers are only for information. The atoms then move, by 6.1 amu^½ Å in mass-weighted distance, and give 1.05 eV to phonons, so the emission peaks at 2.01 eV. Of that relaxation, 0.38 eV is the correction for the cell's size, mostly for the ions' polarisation beyond it. The motion and its forces are only those within the cell. By the forces that set off that motion, the phonons' mean energy is 44 meV, and so the Huang–Rhys factor is 24. That makes the band 0.51 eV wide at half its height in the cold, and 0.61 eV at 300 K. The two states' parabolas cross 0.96 eV up, which is the classical barrier to capture without light. Any error in HSE06's gap passes into these energies.", "At a charge of +1 at least one starting structure didn't settle, or rearranged the whole cell, and is left out."], "on_the_method": {"known_error": "This sort of defect wasn't checked systematically, but donors' levels deeper than 0.1 eV were 0.4 eV from measured ones on average, and anion vacancies' 0.6 eV; formation energies were 0.5 eV off for Schottky and Frenkel pairs, nearly all in halides, and a like calculation of neutral oxygen vacancies was 0.8 eV off."}}, "run_times": {"this_property": ["Our DFT code, r²SCAN single point (9 atoms, 49 k-points): 8 s on 4 vCPUs (AMD EPYC).", "Our DFT code, HSE06 single point with band energies (9 atoms, 32 k-points, bands at 1 k-point): 23 s on 16 vCPUs (AMD EPYC).", "Our DFT code, r²SCAN single point with band energies (9 atoms, 108 k-points, bands at 4 k-points): 10 s on 4 vCPUs (AMD EPYC).", "Our DFT code, r²SCAN DFPT Γ-point phonons, permittivity and Born charges with their ground state (9 atoms, 49 k-points, further k-points of its own for the field's response): 23 s on 16 vCPUs (AMD EPYC).", "pydefect, finite-size charge corrections, 9 runs: 2 to 3 s each on 4 vCPUs (AMD EPYC), summing to 21 s.", "Its runs, timed or not, include those on the perfect crystal, and any on an element, but not those behind its hull of competing phases."]}}